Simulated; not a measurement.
{"formula": "CaAs2O6", "space_group": "C2/c", "property": "relaxed structure and formation energy", "method": {"name": "r²SCAN", "program": "dft", "known_error": "On oxides and halides in our tests, it missed measured formation enthalpies by 0.07 eV per atom and volumes by 1% on average. Its competing phases and elements may have used any of our builds. Put on one zero, their energies agreed within 0.13 meV per atom in nine of ten, but about one magnetic run in fifty ended in another state."}, "notes": ["A learned potential took the relaxation's first steps, and DFT finished it. No distortion of lower symmetry was looked for, except any that an order of spins or orbitals brings, so the crystal may be unstable against one.", "The hull is built from a list of measured and predicted phases of these elements, in the same method. Most of those were relaxed by a learned potential and then loosely by DFT, which in a few left the potential's cell as it was.", "A label such as As1 counts that element's sites, in the structure's order.", "The formation energy is relative to fcc Ca, black As (not its usual form) and O₂ molecules.", "The gap in r²SCAN is typically 20 to 30% too narrow, by our tests."], "values": {"formation_energy_eV_per_atom": -1.855, "energy_above_hull_meV_per_atom": 80, "cohesive_energy_eV_per_atom": 4.62, "band_gap_eV": 3.71, "gap_is_direct": true, "least_direct_gap_eV": 3.71, "density_g_per_cm3": 4.4, "volume_Å3_per_atom": 11.98, "magnetic_order": "none", "dimensions_of_bonding": 3, "is_polar": false, "nearest_neighbours_Å": {"As–O": 1.67, "Ca–O": 2.43}, "neighbours": {"Ca": "8 O at 2.43 to 2.71 Å [distorted CaO₈ triangular dodecahedron]", "As1": "6 O (2 at 1.81, 2 at 1.83 and 2 at 1.88 Å) [AsO₆ octahedron, angles 80 to 99°]", "As2": "4 O (2 at 1.67 and 2 at 1.76 Å)", "O1": "1 As at 1.67 Å and 2 Ca at 2.48 and 2.50 Å", "O2": "2 As at 1.76 and 1.88 Å (96° apart) and 1 Ca at 2.43 Å", "O3": "2 As at 1.81 and 1.83 Å (97° apart) and 1 Ca at 2.71 Å"}, "lowest_mixture_of_other_formulas": [{"formula": "Ca2As2O7", "space_group": "P-1", "share_of_atoms": 0.611, "formation_energy_eV_per_atom": -2.277, "structure_is_by_analogy": true}, {"formula": "As2O5", "space_group": "P2_12_12_1", "share_of_atoms": 0.389, "formation_energy_eV_per_atom": -1.209, "structure_is_from": "the Materials Project"}], "energy_above_that_mixture_meV_per_atom": 7}, "structure": {"cell": {"a": 7.088, "b": 17.163, "c": 4.909, "beta": 133.75}, "sites": [["Ca", "4e", 0, 0.1519, 0.25], ["As", "4e", 0, 0.5347, 0.25], ["As", "4e", 0, 0.6932, 0.25], ["O", "8f", 0.1767, 0.2675, 0.1775], ["O", "8f", 0.2002, 0.3813, 0.8175], ["O", "8f", 0.1996, 0.4662, 0.2597]], "relaxed_in": "r²SCAN", "before_relaxation": {"source": "a guess, made by putting other elements into another crystal's structure, and relaxing or resizing it with learned potentials", "space_group": "C2/c", "cell": {"a": 7.023, "b": 17.089, "c": 4.917, "beta": 133.84}, "sites": [["Ca", "4e", 0, 0.1493, 0.25], ["As", "4e", 0, 0.5352, 0.25], ["As", "4e", 0, 0.6949, 0.25], ["O", "8f", 0.1852, 0.2676, 0.1849], ["O", "8f", 0.201, 0.3811, 0.8162], ["O", "8f", 0.2022, 0.4661, 0.2611]]}}, "notes_on_the_results": {"notes": ["Through its 8 O, Ca shares edges with 2 Ca, and corners with 12 As. Through its 6 O, As1 shares edges with 3 As, and corners with 6 Ca. Through its 4 O, As2 shares an edge with 1 As, and corners with 6 Ca.", "The crystal lies 80 meV per atom above another structure of this formula, one from the Materials Project in space group P-31m. That structure has a formation energy of −1.935 eV per atom and 11.5 Å³ per atom, and is listed with 9 atoms in its primitive cell. On its own mesh of k-points, that structure's gap is 4.5 eV in r²SCAN. The Materials Project or the COD lists a sample in that space group.", "The relaxed crystal is itself among the listed phases, one built by analogy with a form of BaAs₂O₆.", "No moments survive from a start with parallel spins.", "The band gap is direct, at Γ."]}, "run_times": {"relaxation_and_ground_state": ["The learned potential PET-MAD, first guess at the structure, which DFT may not use (18 atoms): 10 s on 4 vCPUs (AMD EPYC).", "r²SCAN single point (18 atoms, 48 k-points, spin-polarised): 15 s on 4 vCPUs (AMD EPYC).", "r²SCAN single point (18 atoms, 216 k-points): 12 s on 16 vCPUs (AMD EPYC).", "r²SCAN relaxation (18 atoms, 48 k-points, 7 steps): 9 s on 16 vCPUs (Intel Xeon).", "r²SCAN single point with band energies (18 atoms, 48 k-points, bands at 116 k-points): 12 s on 16 vCPUs (AMD EPYC).", "r²SCAN single point with band energies (18 atoms, 48 k-points, bands at 5 k-points): 10 s on 4 vCPUs (AMD EPYC).", "Together these used 11 vCPU-minutes."]}}